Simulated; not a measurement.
{"formula": "Ca3(BO3)2", "space_group": "Pnnm", "property": "relaxed structure and formation energy", "method": {"name": "r²SCAN", "program": "dft", "known_error": "On oxides and halides in our tests, it missed measured formation enthalpies by 0.07 eV per atom and volumes by 1% on average. Its competing phases and elements may have used one too. Put on one zero, their energies agreed within 0.13 meV per atom in nine of ten, but about one magnetic run in fifty ended in another state."}, "notes": ["A learned potential took the relaxation's first steps, and DFT finished it. No distortion of lower symmetry was looked for, except any that an order of spins or orbitals brings, so the crystal may be unstable against one.", "The hull is built from a list of measured and predicted phases of these elements, in the same method. Most of those were relaxed by a learned potential and then loosely by DFT, which in a few left the potential's cell as it was.", "A label such as Ca1 counts that element's sites, in the structure's order.", "The formation energy is relative to fcc Ca, α-rhombohedral B and O₂ molecules.", "The gap in r²SCAN is typically 20 to 30% too narrow, by our tests."], "structure": {"cell": {"a": 4.832, "b": 6.105, "c": 9.224}, "sites": [["Ca", "2a", 0, 0, 0], ["Ca", "4f", 0, 0.5, 0.1875], ["B", "4g", 0.4628, 0.2595, 0], ["O", "4g", 0.2613, 0.6843, 0], ["O", "8h", 0.1794, 0.7195, 0.3714]], "relaxed_in": "r²SCAN", "before_relaxation": {"source": "a guess, made by putting other elements into another crystal's structure, and relaxing or resizing it with learned potentials", "space_group": "Pnnm", "cell": {"a": 4.83, "b": 6.113, "c": 9.225}, "sites": [["Ca", "2a", 0, 0, 0], ["Ca", "4f", 0, 0.5, 0.1877], ["B", "4g", 0.464, 0.2595, 0], ["O", "4g", 0.2602, 0.6842, 0], ["O", "8h", 0.1784, 0.7196, 0.3714]]}}, "values": {"formation_energy_eV_per_atom": -3.118, "energy_above_hull_meV_per_atom": 28, "cohesive_energy_eV_per_atom": 6.36, "band_gap_eV": 5.05, "gap_is_direct": true, "least_direct_gap_eV": 5.05, "density_g_per_cm3": 2.9, "volume_Å3_per_atom": 12.37, "magnetic_order": "none", "dimensions_of_bonding": 3, "is_polar": false, "nearest_neighbours_Å": {"B–O": 1.38, "Ca–O": 2.3}, "neighbours": {"Ca1": "6 O (2 at 2.30 and 4 at 2.37 Å)", "Ca2": "6 O (2 at 2.33, 2 at 2.37 and 2 at 2.42 Å) [CaO₆ octahedron, angles 80 to 110°]", "B": "3 O (1 at 1.38 and 2 at 1.39 Å)", "O1": "1 B at 1.38 Å and 3 Ca (1 at 2.30 and 2 at 2.42 Å)", "O2": "1 B at 1.39 Å and 3 Ca (1 at 2.33 and 2 at 2.37 Å)"}, "shortest_distances_of_other_pairs_Å": {"Ca–Ca": 3.46}, "lowest_mixture_of_other_formulas": [{"formula": "Ca2B2O5", "space_group": "P2_12_12_1", "share_of_atoms": 0.818, "formation_energy_eV_per_atom": -3.066, "structure_is_from": "the Materials Project"}, {"formula": "CaO", "space_group": "Fm-3m", "share_of_atoms": 0.182, "formation_energy_eV_per_atom": -3.219, "structure_is_from": "the Materials Project"}], "energy_above_that_mixture_meV_per_atom": -25}, "measured": ["Measured on Ca3(BO3)2 (R-3c): density 3.1 g/cm³.", "Measured on Ca3(BO3)2 (takedaite, R-3c): density 3.1 g/cm³ (measured specific gravity).", "Measured on Ca3(BO3)2 (R-3c): formation enthalpy -3429.1 kJ/mol (298 K).", "Measured on Ca3B2O6 (R-3c): formation enthalpy -3420 kJ/mol (298 K).", "Measured on Ca3B2O6 (R-3c): volume 11.59 Å³/atom (diffraction).", "Measured on Ca3B2O6 (R-3c): volume 11.60 Å³/atom (diffraction)."], "notes_on_the_results": {"notes": ["Through its 6 O, Ca1 shares edges with 4 Ca and 2 B, and corners with 4 Ca (Ca–O–Ca 106°) and 2 B. Through its 6 O, Ca2 shares edges with 3 Ca, and corners with 6 Ca (Ca–O–Ca 106 to 119°) and 6 B. Through its 3 O, B shares an edge with 1 Ca, and corners with 7 Ca.", "The crystal lies 28 meV per atom above another structure of this formula, a measured one (COD 9007607) in space group R-3c. That structure has a formation energy of −3.146 eV per atom and 11.5 Å³ per atom, and is listed with 22 atoms in its primitive cell. On its own mesh of k-points, that structure's gap is 5.7 eV in r²SCAN.", "The relaxed crystal is itself among the listed phases, one built by analogy with a form of Mg₃B₂O₆.", "No moments survive from a start with parallel spins.", "The band gap is direct, at Γ."]}, "run_times": {"relaxation_and_ground_state": ["The learned potential PET-MAD, first guess at the structure, which DFT may not use (22 atoms): 11 s on 4 vCPUs (Intel Xeon).", "r²SCAN single point, 2 runs (22 atoms): 17 s (36 k-points, spin-polarised) and 18 s (144 k-points) on 4 vCPUs (AMD EPYC).", "r²SCAN relaxation (22 atoms, 36 k-points, 5 steps): 8 s on 16 vCPUs (AMD EPYC).", "r²SCAN single point with band energies (22 atoms, 36 k-points, bands at 72 k-points): 11 s on 16 vCPUs (AMD EPYC).", "r²SCAN single point with band energies (22 atoms, 36 k-points, bands at 11 k-points): 13 s on 4 vCPUs (AMD EPYC).", "Together these used 9.0 vCPU-minutes."]}}